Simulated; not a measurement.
{"formula": "RbMgMnBr5", "space_group": "C2/c", "property": "altermagnetism and spin splitting", "method": {"name": "r²SCAN+U+rVV10 (U = 1.7 eV on Mn)", "program": "dft", "known_error": "Its classing of a given order agreed with a second analysis for all 137 antiferromagnets in our tests, so it is as sure as the calculated order and structure."}, "notes": ["In the calculated order, spins are opposed in all of the Mn–Mn pairs at 5.58 Å and in none at 6.65 Å. The real crystal's pattern can be another.", "The remaining notes are on the crystal's structure and ground state.", "In our tests on five chlorides and bromides, the gap in r²SCAN with a U was up to 1.5 eV too narrow.", "r²SCAN+U+rVV10 can choose the wrong magnetic order, or give one to a crystal that really has none."], "values": {"is_altermagnet": false, "largest_spin_moment_within_a_sphere_μB": 4.43}, "structure": {"cell": {"a": 9.1, "b": 12.28, "c": 9.676, "beta": 110.63}, "sites": [["Rb", "4e", 0, 0.3466, 0.25], ["Mg", "4a", 0, 0, 0], ["Mn", "4e", 0, 0.6857, 0.25], ["Br", "4e", 0, 0.0711, 0.25], ["Br", "8f", 0.115, 0.1985, 0.601], ["Br", "8f", 0.1932, 0.4289, 0.9494]], "relaxed_in": "r²SCAN+U+rVV10 (U = 1.7 eV on Mn)", "starting_structure": "a calculated one from the Alexandria database"}, "ground_state": {"method": "r²SCAN+U+rVV10", "program": "dft", "energy_above_hull_meV_per_atom": 59, "magnetic_order": "antiferromagnetic"}, "notes_on_the_results": {"notes": ["It isn't an altermagnet, since a translation takes one spin's atoms to the other's, which makes the two spins' bands the same at every k-point. None of the orders that were searched is one."]}}